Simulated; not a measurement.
{"formula": "Ti8ON7", "space_group": "Fm-3m", "property": "dilute substitutional solute", "of": {"solute": "Te"}, "method": {"name": "r²SCAN supercell, relaxed in a fixed cell and corrected for its strain", "program": "dft", "known_error": "In pure non-magnetic metals, plain r²SCAN missed 22 measured heats of solution by 0.13 eV on average and up to 0.5, 32 changes of volume by 0.6 Å³ and up to 3.8, with transition metals' the worst, and 18 bindings with a vacancy by 0.07 eV and up to 0.2, and all three heats at saturation were 0.3 to 0.7 eV too high; no compound was checked."}, "notes": ["One atom of Te took the place of one of O or N or Ti in a supercell of 96 atoms that repeats every 10.4 Å, and the atoms were relaxed in the fixed cell. Each of five unlike sites was calculated.", "No site between the atoms was calculated. Each relaxation kept its starting symmetry, so a lower form with less would have been missed. Zero-point motion and the entropy of vibrations are left out.", "An element's sites are numbered in the order in which the structure lists them."], "caution": "Some of these results are doubtful; see the notes after them.", "structure": {"cell": {"a": 8.483}, "sites": [["Ti", "8c", 0.25, 0.25, 0.25], ["Ti", "24e", 0.2612, 0, 0], ["O", "4a", 0, 0, 0], ["N", "4b", 0.5, 0.5, 0.5], ["N", "24d", 0, 0.25, 0.25]], "relaxed_in": "r²SCAN", "starting_structure": "an ordered model of a disordered alloy, made by putting other elements into a structure from the Materials Project or the Crystallography Open Database and relaxing it with the learned potential PET-OMat"}, "values": {"replaces": "O", "heat_of_solution_from_its_element_eV": 7.01, "chemical_potential_of_the_replaced_atom_for_that_heat_from_its_element_eV": -4.64, "heat_of_solution_at_saturation_eV": 7.8, "change_of_volume_Å3_per_solute_atom": 21.4}, "ground_state": {"method": "r²SCAN", "program": "dft", "energy_above_hull_meV_per_atom": 2, "magnetic_order": "none"}, "notes_on_the_results": {"notes": ["Its heat of solution on O is 7.01 eV, counted from trigonal Te (space group P3_121). That is for the growth of the host that favours the solute most, with a chemical potential, counted from the element at 0 K, of −4.64 eV for O, in equilibrium with solid TiN from the Materials Project and solid Ti₆N₅ from Alexandria. It would be 7.14 eV on N2, 9.10 eV on N1, 9.11 eV on Ti1 and 9.36 eV on Ti2, in the growth that favours each. So those differences aren't site preferences. In a growth in which the host is poorest in O, the Te prefers the site of O to that of N2 by 0.12 eV. In a growth in which the host is poorest in N, the Te prefers the site of O to that of N2 by 0.12 eV. In a growth in which the host is poorest in Ti, the Te prefers the site of O to that of N2 by 0.12 eV. At saturation the heat on O is 7.80 eV, with chemical potentials, counted from the elements at 0 K, of −0.79 eV for Te and −4.64 eV for O, in equilibrium with solid TiN from the Materials Project, solid Ti₅Te₈ from the Materials Project and solid Ti₆N₅ from Alexandria. That heat depends on how stable solid Ti₆N₅ really is, for which only a predicted structure was used. The higher that is, the less dissolves.", "Relaxing moves the nearest atoms: 6 Ti by 0.22 Å outwards on average. By the cell's stress and the host's bulk modulus, each atom of Te would swell the crystal by 21.4 Å³, or 225% of a mean atom's volume. For the fixed cell's strain, 0.29 eV has been taken off its energy there. For so large a misfit, larger cells changed the heats by up to 0.2 eV in our tests. No moment was put on the solute."]}, "run_times": {"this_property": ["Choice of a supercell: 2 s on 16 vCPUs (AMD EPYC).", "r²SCAN single point, 3 runs (16 atoms, 1,080 k-points): 71 to 91 s each on 4 vCPUs (AMD EPYC), summing to 4.1 min.", "r²SCAN single point, 10 runs (96 atoms): from 66 s (3×3×3 k-mesh, spin-polarised) to 6.1 min (180 k-points) on 16 vCPUs (AMD EPYC), summing to 28 min.", "r²SCAN relaxation in a fixed cell, 10 runs (96 atoms, 3×3×3 k-mesh): from 50 s (5 steps) to 2.5 min (7 steps) on 16 vCPUs (AMD EPYC), summing to 14 min.", "Together these used 12 vCPU-hours.", "Its runs, timed or not, include those on the perfect crystal, but not any shared ones behind its elements' energies and its competing phases."]}}